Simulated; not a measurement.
{"formula": "Li4FeTaO6", "space_group": "C2", "property": "electric field gradients and quadrupole couplings", "method": {"name": "r²SCAN+U (U = 2.5 eV on Fe)", "program": "dft", "known_error": "In our tests on 74 crystals, none a known magnet or with a U, 83 quadrupole couplings lay typically 10% from the measured ones, but small ones can be far off, and in four salts with nearly degenerate d orbitals Fe's Mössbauer splittings were mostly 1.6 to 3 times too large."}, "notes": ["The gradients are for atoms at rest. Vzz is the tensor's principal value of largest size. A coupling is the size of eQVzz/h, for the isotope's tabulated quadrupole moment Q (Stone, IAEA, INDC(NDS)-0833, 2021). A site's number counts its element's sites in the structure's order.", "Spin–orbit coupling is left out, which can move the gradients at and beside Ta. In our tests it moved some heavy elements' by next to nothing, and Bi's in Bi₂Se₃ by over half.", "The gradients are those of the magnetic state, whose order, uneven filling of the orbitals or slight distortion can give a site a gradient or an asymmetry that the structure's symmetry forbids. Where it makes a site's atoms differ, the largest is given. An NQR line leaves out the hyperfine field of that order, which would split it.", "The remaining notes are on the crystal's structure and ground state.", "In our tests on oxides, the gap in r²SCAN with a U missed measured ones by 0.5 eV on average, and was about as often too wide as too narrow.", "r²SCAN+U can choose the wrong magnetic order, or give one to a crystal that really has none."], "caution": "Some of these results are doubtful; see the notes after them.", "structure": {"cell": {"a": 5.157, "b": 8.901, "c": 5.132, "beta": 109.81}, "sites": [["Li", "2a", 0, 0, 0], ["Li", "2a", 0, 0.317, 0], ["Li", "2a", 0, 0.6715, 0], ["Li", "2b", 0, 0.1607, 0.5], ["Fe", "2b", 0, 0.8293, 0.5], ["Ta", "2b", 0, 0.4944, 0.5], ["O", "4c", 0.2252, 0.6586, 0.7355], ["O", "4c", 0.2421, 0.4869, 0.2707], ["O", "4c", 0.2505, 0.839, 0.2675]], "relaxed_in": "r²SCAN+U (U = 2.5 eV on Fe)", "starting_structure": "a calculated one from the Open Quantum Materials Database"}, "values": {"sites": {"Li1": {"Vzz_1e21_V_per_m2": 0.057, "asymmetry": 0.87, "Vzz_axis": "at 68° to its shortest bond (to O)", "isotope": "7Li", "quadrupole_coupling_size_MHz": 0.055, "highest_NQR_line_MHz": 0.031}, "Li2": {"Vzz_1e21_V_per_m2": 0.058, "asymmetry": 0.22, "Vzz_axis": "at 72° to its shortest bond (to O)", "isotope": "7Li", "quadrupole_coupling_size_MHz": 0.056, "highest_NQR_line_MHz": 0.028}, "Li3": {"Vzz_1e21_V_per_m2": -0.078, "asymmetry": 0.46, "Vzz_axis": "at 16° to its shortest bond (to O)", "isotope": "7Li", "quadrupole_coupling_size_MHz": 0.075, "highest_NQR_line_MHz": 0.039}, "Li4": {"Vzz_1e21_V_per_m2": -0.035, "asymmetry": 0.52, "Vzz_axis": "at 52° to its shortest bond (to O)", "isotope": "7Li", "quadrupole_coupling_size_MHz": 0.034, "highest_NQR_line_MHz": 0.018}, "Fe": {"Vzz_1e21_V_per_m2": 0.89, "asymmetry": 0.2}, "Ta": {"Vzz_1e21_V_per_m2": 4.63, "asymmetry": 0.8, "isotope": "181Ta", "quadrupole_coupling_size_MHz": 355, "highest_NQR_line_MHz": 70.8}, "O1": {"Vzz_1e21_V_per_m2": 2.19, "asymmetry": 0.25, "isotope": "17O", "quadrupole_coupling_size_MHz": 1.35, "highest_NQR_line_MHz": 0.401}, "O2": {"Vzz_1e21_V_per_m2": 2.17, "asymmetry": 0.36, "isotope": "17O", "quadrupole_coupling_size_MHz": 1.34, "highest_NQR_line_MHz": 0.392}, "O3": {"Vzz_1e21_V_per_m2": 2.09, "asymmetry": 0.32, "isotope": "17O", "quadrupole_coupling_size_MHz": 1.29, "highest_NQR_line_MHz": 0.381}}}, "ground_state": {"method": "r²SCAN+U", "program": "dft", "energy_above_hull_meV_per_atom": 18, "magnetic_order": "antiferromagnetic"}, "notes_on_the_results": {"notes": ["Where the asymmetry is near 1, Vzz's sign and axis say little."]}, "run_times": {"this_property": ["r²SCAN+U single point with electric field gradients (24 atoms, 180 k-points, spin-polarised): 87 s on 16 vCPUs (Intel Xeon)."]}}